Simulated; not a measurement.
{"formula": "Ba3Sr12In", "space_group": "P4/mmm", "property": "relaxed structure and formation energy", "method": {"name": "r²SCAN", "program": "dft", "known_error": "On alloys and other crystals with few anions or none in our tests, it missed measured formation enthalpies by 0.05 eV per atom and volumes by 1.5% on average. Its competing phases and elements may have used any of our builds. Put on one zero, their energies agreed within 0.13 meV per atom in nine of ten, but about one magnetic run in fifty ended in another state."}, "notes": ["A learned potential took the relaxation's first steps, and DFT finished it. No distortion of lower symmetry was looked for, except any that an order of spins or orbitals brings, so the crystal may be unstable against one.", "The hull is built from a list of measured and predicted phases of these elements, in the same method. Most of those were relaxed by a learned potential and then loosely by DFT, which in a few left the potential's cell as it was.", "The states at the Fermi level are averaged over about 0.1 eV.", "A label such as Ba1 counts that element's sites, in the structure's order.", "The formation energy is relative to bcc Ba, fcc Sr (ferromagnetic in r²SCAN, unlike the real metal; the moments lower that metal by about 8 meV per Sr atom) and tetragonal In.", "Our list of phases has no other structure of this formula, so none was compared."], "caution": "Some of these results are doubtful; see the notes after them.", "structure": {"cell": {"a": 5.864, "c": 25.166}, "sites": [["Ba", "1a", 0, 0, 0], ["Ba", "2g", 0, 0, 0.2684], ["Sr", "1c", 0.5, 0.5, 0], ["Sr", "1d", 0.5, 0.5, 0.5], ["Sr", "2h", 0.5, 0.5, 0.273], ["Sr", "4i", 0, 0.5, 0.1353], ["Sr", "4i", 0, 0.5, 0.404], ["In", "1b", 0, 0, 0.5]], "relaxed_in": "r²SCAN", "before_relaxation": {"source": "a calculated one from the Alexandria database", "space_group": "P4/mmm", "cell": {"a": 6.006, "c": 23.471}, "sites": [["Ba", "1a", 0, 0, 0], ["Ba", "2g", 0, 0, 0.2654], ["Sr", "1c", 0.5, 0.5, 0], ["Sr", "1d", 0.5, 0.5, 0.5], ["Sr", "2h", 0.5, 0.5, 0.269], ["Sr", "4i", 0, 0.5, 0.1334], ["Sr", "4i", 0, 0.5, 0.4006], ["In", "1b", 0, 0, 0.5]]}}, "values": {"formation_energy_eV_per_atom": -0.053, "energy_above_hull_meV_per_atom": 41, "cohesive_energy_eV_per_atom": 1.93, "band_gap_eV": 0.0, "states_at_fermi_level_per_eV_per_atom": 0.35, "unenhanced_sommerfeld_coefficient_mJ_per_K2_per_mol_of_atoms": 0.83, "density_g_per_cm3": 3.03, "volume_Å3_per_atom": 54.08, "magnetic_order": "antiferromagnetic", "kind_of_order_is_decided_in_this_method": true, "net_moment_μB_per_formula_unit": 0.0, "dimensions_of_bonding": 3, "is_polar": false, "nearest_neighbours_Å": {"Sr–In": 3.8, "Sr–Sr": 3.8, "Ba–Sr": 4.15}, "neighbours": {"Ba1 and Ba2": "12 Sr at 4.15 to 4.50 Å [cuboctahedron]", "Sr1 and Sr3": "4 Ba at 4.15 Å and 8 Sr at 4.41 to 4.54 Å [cuboctahedron]", "Sr2": "8 Sr at 3.80 Å and 4 In at 4.15 Å [cuboctahedron]", "Sr4": "8 Sr (4 at 4.15, 2 at 4.49 and 2 at 4.54 Å) and 4 Ba (2 at 4.45 and 2 at 4.49 Å) [cuboctahedron]", "Sr5": "8 Sr (2 at 3.80, 4 at 4.15 and 2 at 4.41 Å), 2 In at 3.80 Å and 2 Ba at 4.50 Å", "In": "12 Sr (8 at 3.80 and 4 at 4.15 Å) [cuboctahedron]"}, "lowest_mixture_of_other_formulas": [{"formula": "BaSr17", "space_group": "C2/m", "share_of_atoms": 0.454, "formation_energy_eV_per_atom": -0.006, "structure_is_by_analogy": true}, {"formula": "BaSr", "space_group": "C2/m", "share_of_atoms": 0.325, "formation_energy_eV_per_atom": -0.016, "structure_is_by_analogy": true}, {"formula": "Sr28In11", "space_group": "Imm2", "share_of_atoms": 0.222, "formation_energy_eV_per_atom": -0.388, "structure_is_from": "the Materials Project"}], "energy_above_that_mixture_meV_per_atom": 41}, "notes_on_the_results": {"notes": ["DFT often gives a metal weak moments that the real one lacks, so this one's may not be real."]}, "run_times": {"relaxation_and_ground_state": ["The learned potential PET-MAD, first guess at the structure, which DFT may not use (16 atoms): 11 s on 4 vCPUs (AMD EPYC).", "r²SCAN single point, 4 runs (16 atoms): from 19 s (36 k-points, light settings) to 3.2 min (36 k-points, spin-polarised, light settings) on 4 vCPUs (AMD EPYC), summing to 7.1 min.", "r²SCAN single point, 10 runs (spin-polarised, light settings): from 24 s (16 atoms, 64 k-points) to 91 s (32 atoms, 32 k-points) on 16 vCPUs (AMD EPYC), summing to 8.0 min.", "r²SCAN relaxation, 4 runs (spin-polarised): from 59 s (16 atoms, 98 k-points, 2 steps) to 1.9 min (32 atoms, 81 k-points, 2 steps) on 16 vCPUs (AMD EPYC), summing to 5.7 min.", "r²SCAN single point with band energies (32 atoms, 81 k-points, bands at 35 k-points, spin-polarised): 2.8 min on 16 vCPUs (AMD EPYC).", "Together these used 4.9 vCPU-hours."]}}